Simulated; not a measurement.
{"material": "amorphous SiO₂/largely crystalline HfO₂ with an oxide layer of 50% Sn and 50% Zr", "family": "dipole layers between amorphous silica and largely crystalline hafnia", "design": {"dopant": "Zr", "codopant": "Sn", "share": 50}, "added_cations_1e14_per_cm2": {"Sn": 3.63, "Zr": 3.63}, "method": "Learned potentials made this structure. NEP89 quenched the two films, and PET-MAD relaxed them, and then, with every mass set to 25 u, melted the middle of the stack at 5000 K, held it at 3200 K for 4.5 ps, cooled it to 1400 K in 9 ps and then to 100 K, and relaxed it. r²SCAN at 500 eV (PAW, Γ point, dipole correction) then relaxed it for up to 12 steps, towards 0.12 eV/Å. Atoms tagged 0 stayed where the potentials put them, and those tagged 2 moved as one body. The undoped stacks' and crystalline oxides' values were calculated beforehand in the DFT code, with the same PAW files. A threshold shift is the vacuum step of a blank, which is the same stack with a layer of HfO₂, less this stack's.", "check_against_measurements": "This method missed its check: for six elements, differences between mean shifts were 0.32 V off, where 0.25 was allowed and predicting no change gives 0.44. That supports a large change's direction, and not its size. The other quantities are unchecked. No measured shift was compared for Sn. No measured shift was compared for Zr.", "limits": "There is no silicon channel, gate metal or fixed charge, and the layer was put at the interface by hand. The potentials have no explicit long-range electrostatics. PET-MAD's energies favour large dipoles more than r²SCAN's do, so it probably exaggerates differences between layers. The slab's free faces can set its gap. The melt's height is fixed by an assumed volume for each oxide, which the added thickness mostly repeats.", "note": "This is one small glass. Its step scatters from glass to glass by 0.6 to 1.2 V, depending on the layer, so only the mean of many is a prediction. A state's shares are as the DFT code divides it among the atoms, and another division would give other shares.", "zero_of_the_shifts": "The blank only adds HfO₂ to HfO₂, which should shift nothing, yet its vacuum step lies 0.26 ± 0.05 V from that of the stack with no layer, for an unknown cause. So the zero of these shifts is unsure by about that much, and those from the blank were mostly more negative than the measured ones. This layer's mean shift is negative from the blank and positive from the stack with no layer, so the calculation doesn't show which way it moves a threshold.", "threshold_shift_of_all_cells_V": {"mean": -0.092, "standard_error": 0.066, "cells": 121, "mean_from_the_stack_with_no_layer": 0.193}, "r2SCAN": {"vacuum_step_hafnia_less_silica_eV": -2.24, "slab_gap_eV": 3.332, "highest_filled_state_shares": {"O": 0.96, "Si": 0.03, "Hf": 0.0, "Zr": 0.0, "Sn": 0.0}, "lowest_empty_state_shares": {"O": 0.58, "Si": 0.02, "Hf": 0.09, "Zr": 0.04, "Sn": 0.28}, "threshold_shift_V": 1.069, "largest_force_left_eV_per_angstrom": 0.392, "dopants": {"Sn": {"effective_coordination_number": 5.06, "oxygen_bond_angstrom": 2.03, "share_of_its_oxygens_on_Si": 0.25, "share_of_its_oxygens_on_Hf": 0.75}, "Zr": {"effective_coordination_number": 5.2, "oxygen_bond_angstrom": 2.076, "share_of_its_oxygens_on_Si": 0.37, "share_of_its_oxygens_on_Hf": 0.63}}, "Si_O_Si_bridges": 41, "oxygens_on_one_Si": 14, "O_O_bonds": 0}, "structure_from_the_learned_potentials": {"cell_angstrom": [10.5, 10.5, 29.0], "elements": "O O O O O Si Si O O O O O O O Si O O Si O O O Si Si Si Si O O Si O O O Si O Si O O O O O O O Si O O O Si O Si O O Si Si O O Si O Si O O Si Si O O O Si O Si O O Si O Si Hf Hf Hf Hf Hf O O O O Hf O O Hf O Hf Hf Hf O O O O Hf O Hf O O O O O O O O O O O O O O O Hf Hf O Hf O Hf O O O Hf O Hf O O O O Hf O Hf O Hf Hf Hf O O O O O O O O O Hf O O O Zr O Sn O O Zr O O Sn O O O O O Sn Sn Zr O Zr O O", "tags": "111011110011111000011110100010110000011011011000010000010010110001100001212121212122212122111222111222212211211212212212111122111111212212212211111111111111111111111111", "positions_angstrom": [[2.35, 8.864, 13.473], [2.071, 8.326, 10.704], [2.148, 4.926, 10.102], [6.349, 4.383, 5.762], [6.814, 8.538, 9.728], [1.7, 9.569, 14.781], [1.674, 5.522, 11.548], [5.901, 6.669, 11.834], [3.03, 7.819, 6.114], [0.044, 4.913, 8.492], [10.285, 0.289, 9.945], [5.73, 1.022, 12.11], [4.27, 8.836, 11.793], [9.108, 0.161, 14.503], [2.878, 8.116, 12.111], [4.617, 9.996, 6.282], [5.6, 1.878, 5.768], [1.66, 4.864, 8.548], [2.139, 3.711, 7.516], [2.762, 6.5, 12.271], [8.272, 6.918, 11.451], [7.602, 3.329, 14.208], [2.478, 9.174, 9.384], [7.954, 4.515, 6.026], [6.827, 7.072, 10.614], [3.749, 8.804, 8.463], [10.024, 2.492, 7.448], [2.183, 3.877, 5.895], [6.464, 2.682, 10.111], [4.959, 3.397, 7.841], [5.328, 7.872, 14.219], [10.286, 1.808, 10.511], [3.728, 3.622, 5.465], [8.817, 10.15, 6.162], [9.662, 0.844, 5.43], [1.021, 2.878, 5.3], [1.15, 9.013, 8.461], [2.812, 1.677, 12.185], [6.589, 6.268, 9.214], [2.187, 6.271, 7.953], [0.274, 6.326, 11.359], [6.901, 1.941, 11.496], [5.723, 0.973, 8.241], [9.626, 8.257, 9.754], [2.734, 0.163, 9.918], [6.803, 7.678, 8.313], [1.872, 5.429, 5.487], [10.202, 9.527, 8.944], [5.679, 7.827, 7.144], [8.158, 0.945, 11.137], [5.149, 3.364, 6.214], [10.038, 2.383, 5.82], [9.385, 9.998, 7.663], [8.171, 4.303, 7.641], [5.798, 0.552, 6.658], [3.951, 2.387, 9.893], [9.48, 3.697, 8.39], [8.848, 3.365, 5.28], [1.306, 2.334, 10.168], [4.233, 8.568, 6.949], [9.767, 7.566, 11.209], [9.342, 2.964, 9.844], [7.244, 10.468, 6.279], [8.555, 5.945, 5.509], [9.135, 7.288, 6.229], [1.445, 4.279, 12.569], [5.303, 2.351, 9.028], [8.223, 7.359, 7.588], [0.26, 7.228, 6.406], [1.817, 6.752, 6.442], [8.934, 8.699, 5.427], [2.724, 1.626, 10.549], [0.74, 1.382, 23.284], [4.637, 4.7, 19.632], [3.334, 3.132, 22.199], [10.216, 4.929, 19.428], [8.583, 6.632, 22.176], [3.491, 3.076, 20.127], [2.218, 4.881, 21.904], [8.886, 6.642, 19.893], [7.463, 4.883, 21.891], [1.966, 3.267, 17.553], [4.705, 3.136, 23.672], [7.147, 10.126, 23.709], [5.999, 1.38, 23.295], [0.823, 10.223, 19.624], [3.335, 6.634, 22.196], [7.389, 3.261, 18.635], [8.581, 10.132, 22.175], [1.892, 3.13, 23.72], [8.698, 4.8, 17.997], [8.299, 1.396, 18.434], [2.725, 9.675, 16.041], [6.0, 4.882, 23.292], [9.95, 3.132, 23.651], [0.744, 4.88, 23.286], [1.349, 2.889, 15.568], [7.708, 10.33, 16.49], [3.257, 6.841, 16.317], [4.745, 1.388, 21.714], [4.745, 8.382, 21.712], [7.148, 6.632, 23.707], [1.89, 6.632, 23.713], [0.709, 2.982, 19.13], [7.464, 8.381, 21.888], [9.992, 1.385, 21.694], [3.058, 1.513, 18.007], [8.861, 3.221, 20.082], [9.992, 8.386, 21.696], [6.659, 7.998, 19.212], [6.056, 10.433, 19.89], [6.001, 8.38, 23.291], [7.442, 9.89, 18.504], [7.148, 3.133, 23.709], [0.744, 8.383, 23.284], [6.344, 7.26, 16.638], [3.333, 10.135, 22.195], [4.704, 10.135, 23.667], [5.422, 9.853, 17.504], [1.889, 10.133, 23.716], [9.023, 8.881, 15.732], [3.398, 4.613, 18.014], [4.678, 1.485, 19.507], [0.96, 6.541, 19.841], [9.951, 6.633, 23.65], [4.704, 6.634, 23.672], [0.934, 5.09, 17.73], [4.858, 8.676, 19.661], [3.834, 6.603, 19.918], [2.366, 6.6, 18.098], [4.997, 10.362, 14.875], [5.454, 9.781, 13.016], [8.581, 3.133, 22.176], [10.035, 1.323, 19.487], [2.216, 1.384, 21.901], [9.992, 4.88, 21.698], [3.497, 10.248, 19.99], [2.219, 8.386, 21.903], [4.742, 4.887, 21.713], [0.279, 0.9, 17.378], [9.948, 10.138, 23.649], [7.463, 1.382, 21.898], [7.313, 9.203, 12.868], [7.539, 6.587, 18.055], [1.055, 8.269, 17.99], [3.541, 8.417, 18.198], [7.462, 2.962, 12.62], [1.441, 2.482, 13.304], [1.21, 0.612, 14.389], [8.971, 10.329, 12.541], [0.408, 8.798, 15.324], [10.367, 1.649, 12.182], [2.224, 10.063, 18.106], [8.833, 8.327, 17.746], [6.611, 2.436, 15.114], [6.005, 0.9, 16.183], [8.874, 9.924, 19.996], [7.203, 4.898, 14.287], [9.161, 3.011, 14.729], [10.097, 8.753, 12.268], [6.016, 3.073, 20.04], [10.29, 8.281, 19.593], [10.203, 1.549, 15.603], [6.887, 6.76, 13.63], [8.453, 7.443, 14.652], [4.615, 8.253, 16.12], [5.806, 2.086, 17.778], [6.242, 5.104, 18.529]]}, "structure_after_r2SCAN": {"cell_angstrom": [10.5, 10.5, 29.0], "elements": "O O O O O Si Si O O O O O O O Si O O Si O O O Si Si Si Si O O Si O O O Si O Si O O O O O O O Si O O O Si O Si O O Si Si O O Si O Si O O Si Si O O O Si O Si O O Si O Si Hf Hf Hf Hf Hf O O O O Hf O O Hf O Hf Hf Hf O O O O Hf O Hf O O O O O O O O O O O O O O O Hf Hf O Hf O Hf O O O Hf O Hf O O O O Hf O Hf O Hf Hf Hf O O O O O O O O O Hf O O O Zr O Sn O O Zr O O Sn O O O O O Sn Sn Zr O Zr O O", "tags": "111011110011111000011110100010110000011011011000010000010010110001100001212121212122212122111222111222212211211212212212111122111111212212212211111111111111111111111111", "positions_angstrom": [[2.25, 8.879, 13.147], [1.955, 8.105, 10.547], [2.152, 4.844, 10.095], [6.349, 4.383, 5.762], [6.825, 8.477, 9.774], [1.335, 9.419, 14.369], [1.631, 5.418, 11.526], [5.934, 6.541, 11.922], [3.03, 7.819, 6.114], [0.044, 4.913, 8.492], [10.171, 0.249, 10.008], [5.509, 0.781, 11.68], [4.19, 8.586, 11.448], [8.73, -0.033, 14.36], [2.802, 7.951, 11.909], [4.617, 9.996, 6.282], [5.6, 1.878, 5.768], [1.66, 4.864, 8.548], [2.139, 3.711, 7.516], [2.722, 6.384, 12.256], [8.272, 6.672, 11.172], [7.276, 3.246, 14.338], [2.466, 9.102, 9.372], [7.954, 4.515, 6.026], [6.764, 6.946, 10.61], [3.749, 8.804, 8.463], [10.024, 2.492, 7.448], [2.183, 3.877, 5.895], [6.417, 2.711, 10.128], [4.959, 3.397, 7.841], [4.751, 7.973, 14.038], [10.276, 1.81, 10.481], [3.728, 3.622, 5.465], [8.817, 10.15, 6.162], [9.662, 0.844, 5.43], [1.021, 2.878, 5.3], [1.15, 9.013, 8.461], [2.766, 1.649, 12.122], [6.444, 6.255, 9.166], [2.187, 6.271, 7.953], [0.245, 6.217, 11.313], [6.698, 1.846, 11.48], [5.723, 0.973, 8.241], [9.648, 8.186, 9.638], [2.682, 0.033, 10.045], [6.803, 7.678, 8.313], [1.872, 5.429, 5.487], [10.202, 9.527, 8.944], [5.679, 7.827, 7.144], [8.06, 0.949, 11.269], [5.149, 3.364, 6.214], [10.038, 2.383, 5.82], [9.385, 9.998, 7.663], [8.171, 4.303, 7.641], [5.798, 0.552, 6.658], [3.894, 2.309, 9.809], [9.48, 3.697, 8.39], [8.848, 3.365, 5.28], [1.286, 2.237, 10.014], [4.233, 8.568, 6.949], [9.698, 7.401, 11.038], [9.305, 2.946, 9.826], [7.244, 10.468, 6.279], [8.555, 5.945, 5.509], [9.135, 7.288, 6.229], [1.425, 4.227, 12.588], [5.281, 2.343, 9.016], [8.223, 7.359, 7.588], [0.26, 7.228, 6.406], [1.817, 6.752, 6.442], [8.934, 8.699, 5.427], [2.683, 1.559, 10.492], [-0.152, 1.037, 22.884], [3.909, 4.394, 19.248], [2.443, 2.788, 21.799], [9.334, 4.569, 19.063], [7.691, 6.287, 21.776], [2.611, 2.802, 19.63], [1.326, 4.536, 21.503], [8.019, 6.229, 19.54], [6.571, 4.538, 21.491], [1.375, 2.957, 17.502], [3.813, 2.792, 23.272], [6.256, 9.782, 23.309], [5.108, 1.036, 22.895], [-0.046, 9.792, 19.269], [2.444, 6.289, 21.796], [6.562, 2.895, 18.084], [7.689, 9.787, 21.775], [1.0, 2.785, 23.32], [7.952, 4.461, 17.547], [7.458, 1.009, 18.054], [2.229, 9.429, 15.734], [5.108, 4.537, 22.892], [9.058, 2.787, 23.251], [-0.148, 4.535, 22.886], [0.972, 2.607, 15.531], [7.094, 9.852, 16.143], [2.422, 6.525, 15.906], [3.853, 1.044, 21.314], [3.853, 8.038, 21.312], [6.257, 6.288, 23.307], [0.998, 6.288, 23.313], [-0.153, 2.546, 18.787], [6.572, 8.037, 21.488], [9.1, 1.041, 21.294], [2.26, 1.082, 17.717], [7.974, 2.896, 19.647], [9.101, 8.041, 21.296], [5.726, 7.553, 18.653], [5.178, 10.015, 19.476], [5.109, 8.035, 22.891], [6.603, 9.466, 18.102], [6.256, 2.788, 23.309], [-0.148, 8.038, 22.883], [5.576, 6.698, 16.038], [2.441, 9.79, 21.795], [3.812, 9.79, 23.267], [4.736, 9.459, 16.978], [0.997, 9.788, 23.316], [8.944, 8.732, 15.787], [2.719, 4.435, 17.618], [3.874, 1.11, 19.138], [0.117, 6.317, 19.4], [9.059, 6.288, 23.25], [3.812, 6.289, 23.272], [0.196, 4.691, 17.502], [4.007, 8.269, 19.308], [3.0, 6.267, 19.57], [1.531, 6.259, 17.664], [4.433, 10.777, 14.32], [5.086, 9.702, 12.756], [7.689, 2.788, 21.776], [9.15, 0.939, 19.129], [1.325, 1.04, 21.501], [9.1, 4.536, 21.298], [2.637, 9.866, 19.622], [1.327, 8.041, 21.502], [3.851, 4.542, 21.313], [-0.523, 0.271, 16.932], [9.056, 9.793, 23.249], [6.572, 1.037, 21.498], [6.928, 8.971, 12.877], [6.794, 6.199, 17.522], [0.082, 7.984, 17.35], [2.668, 8.066, 17.852], [6.888, 2.709, 12.849], [1.387, 2.413, 13.242], [0.873, 0.472, 14.114], [8.568, 9.98, 12.443], [0.057, 8.536, 14.69], [10.344, 1.86, 12.116], [1.402, 9.721, 17.753], [8.053, 7.979, 17.599], [6.498, 2.436, 15.576], [5.534, 0.626, 15.834], [7.979, 9.615, 19.665], [6.86, 4.798, 14.381], [8.865, 2.942, 14.638], [9.872, 8.6, 12.137], [5.186, 2.728, 19.576], [9.427, 7.938, 19.214], [9.846, 1.371, 15.265], [6.424, 6.715, 13.906], [8.049, 7.308, 14.89], [3.82, 7.904, 15.805], [4.928, 1.659, 17.422], [5.507, 4.775, 18.124]]}, "run_times": ["melt and quench of 2 cells with the learned potential PET-MAD, 64 runs (168 atoms): 2,034 to 7,077 s each on 4 vCPUs (AMD EPYC, Intel Xeon).", "r²SCAN relaxation, 127 runs (168 atoms): 129 to 1,223 s each on 16 vCPUs (AMD EPYC, Intel Xeon).", "HSE06 single point, 4 runs (168 atoms): 592 to 696 s each on 16 vCPUs (AMD EPYC, Intel Xeon)."]}